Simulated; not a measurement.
{"formula": "Cs2LaPrSe4", "space_group": "P2/m", "property": "relaxed structure and formation energy", "method": {"name": "r²SCAN+rVV10", "program": "our DFT code"}, "notes": ["A learned potential took the relaxation's first steps, and DFT finished it. No distortion of lower symmetry was looked for, except any that an order of spins or orbitals brings, so the crystal may be unstable against one.", "The hull is built from a list of measured and predicted phases of these elements, in the same method. Most of those were relaxed by a learned potential and then loosely by DFT, which in a few left the potential's cell as it was.", "A label such as Cs1 counts that element's sites, in the structure's order.", "The formation energy is relative to bcc Cs, double hcp La, double hcp Pr and trigonal Se.", "Our list of phases has no other structure of this formula, so none was compared.", "Pr is calculated as trivalent, with its 4f electrons held in the core, so their moment and levels are left out. Its PAW file is pslibrary's, regenerated with an added f projector that was set by agreement with VASP.", "Holding 4f in the core leaves false steps in formation energy from one lanthanide to the next. The energy above the hull mostly cancels these steps. A frozen 4f shell overstates the lanthanides' contraction. In our r²SCAN tests against measured cells, insulators' volumes were typically 2% too large with Pr or Nd and 1 to 2% too small with Dy to Tm, against 0.5% too large with Y, La or Lu.", "The gap in r²SCAN+rVV10 is usually too narrow, but the 4f levels that are left out, above all Pr's and Tb's, can really lie inside a wide gap, and make the real one narrower still."], "structure": {"cell": {"a": 7.655, "b": 4.419, "c": 8.716, "beta": 107.02}, "sites": [["Cs", "1a", 0, 0, 0], ["Cs", "1e", 0.5, 0.5, 0], ["La", "1f", 0, 0.5, 0.5], ["Pr", "1g", 0.5, 0, 0.5], ["Se", "2m", 0.2333, 0, 0.6936], ["Se", "2n", 0.2708, 0.5, 0.3066]], "relaxed_in": "r²SCAN+rVV10", "before_relaxation": {"source": "a calculated one from the Alexandria database", "space_group": "P2/m", "cell": {"a": 7.737, "b": 4.468, "c": 8.784, "beta": 107.04}, "sites": [["Cs", "1a", 0, 0, 0], ["Cs", "1e", 0.5, 0.5, 0], ["La", "1f", 0, 0.5, 0.5], ["Pr", "1g", 0.5, 0, 0.5], ["Se", "2m", 0.2322, 0, 0.6912], ["Se", "2n", 0.2714, 0.5, 0.3087]]}}, "values": {"formation_energy_eV_per_atom": -2.059, "energy_above_hull_meV_per_atom": 1, "band_gap_eV": 2.27, "gap_is_direct": true, "least_direct_gap_eV": 2.27, "density_g_per_cm3": 5.07, "volume_Å3_per_atom": 35.24, "magnetic_order_without_4f_moments": "none", "dimensions_of_bonding": 3, "is_polar": false, "nearest_neighbours_Å": {"Pr–Se": 3.01, "La–Se": 3.03, "Cs–Se": 3.6}, "neighbours": {"Cs1": "6 Se at 3.62 Å [CsSe₆ octahedron, angles 75 to 105°]", "Cs2": "6 Se at 3.60 Å [CsSe₆ octahedron, angles 75 to 105°]", "La": "6 Se at 3.03 Å [LaSe₆ octahedron, angles 86 to 94°]", "Pr": "6 Se at 3.01 Å [PrSe₆ octahedron, angles 86 to 94°]", "Se1": "1 Pr at 3.01 Å, 2 La at 3.03 Å and 3 Cs (2 at 3.60 and 1 at 3.62 Å)", "Se2": "2 Pr at 3.01 Å, 1 La at 3.03 Å and 3 Cs (1 at 3.60 and 2 at 3.62 Å)"}, "lowest_mixture_of_other_formulas": [{"formula": "CsLaSe2", "space_group": "R-3m", "share_of_atoms": 0.5, "formation_energy_eV_per_atom": -2.095, "structure_is_by_analogy": true}, {"formula": "CsPrSe2", "space_group": "P6_3/mmc", "share_of_atoms": 0.5, "formation_energy_eV_per_atom": -2.025, "structure_is_by_analogy": true}], "energy_above_that_mixture_meV_per_atom": 1}, "notes_on_the_results": {"notes": ["Through its 6 Se, La shares edges with 2 La and 4 Pr. Through its 6 Se, Pr shares edges with 4 La and 2 Pr. That count leaves out Cs.", "No moments survive from a start with parallel spins.", "The band gap is direct, at Γ. The conduction bands are as low at the zone-boundary point k = (0.5, 0.5, −0.5), to within 0.01 eV. Here k is in the reciprocal axes of the conventional cell."], "on_the_method": {"known_error": "On compounds with a large volume per atom in our tests, it missed measured formation enthalpies by 0.06 eV per atom and volumes by 1.7% on average. Its competing phases and elements may have used any of our builds. Put on one zero, their energies agreed within 0.13 meV per atom in nine of ten, but about one magnetic run in fifty ended in another state."}}, "run_times": {"relaxation_and_ground_state": ["The learned potential PET-OMat, first guess at the structure, which DFT may not use (8 atoms): 8 s on 4 vCPUs (AMD EPYC).", "Our DFT code, r²SCAN+rVV10 single point (8 atoms, 32 k-points, spin-polarised): 24 s on 4 vCPUs (Intel Xeon).", "Our DFT code, r²SCAN+rVV10 relaxation (8 atoms, 32 k-points, 6 steps): 21 s on 4 vCPUs (Intel Xeon).", "Our DFT code, r²SCAN+rVV10 relaxation (8 atoms, 140 k-points, 3 steps): 6 s on 16 vCPUs (AMD EPYC).", "Our DFT code, r²SCAN+rVV10 single point with band energies (8 atoms, 32 k-points, bands at 96 k-points): 13 s on 16 vCPUs (Intel Xeon).", "Our DFT code, r²SCAN+rVV10 single point with band energies (8 atoms, 32 k-points, bands at 21 k-points): 15 s on 4 vCPUs (Intel Xeon).", "Together these used 9.6 vCPU-minutes."]}}